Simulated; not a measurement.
{"formula": "Ag2F5", "space_group": "C2/m", "property": "relaxed structure and formation energy", "method": {"name": "r²SCAN", "program": "dft", "known_error": "On oxides and halides in our tests, it missed measured formation enthalpies by 0.07 eV per atom and volumes by 1% on average. Its competing phases and elements may have used any of our builds. Put on one zero, their energies agreed within 0.13 meV per atom in nine of ten, but about one magnetic run in fifty ended in another state."}, "notes": ["The hull is built from a list of measured and predicted phases of these elements, in the same method. Most of those were relaxed by a learned potential and then loosely by DFT, which in a few left the potential's cell as it was.", "In our tests the cohesive energies of 22 transition metals missed by 0.4 eV per atom on average, and a compound carries its elements' errors in proportion.", "A label such as Ag1 counts that element's sites, in the structure's order.", "The formation energy is relative to fcc Ag and F₂ molecules.", "Its gap is called direct or indirect in the zone of the magnetic cell, which is twice as large as the crystal's primitive cell and folds its bands.", "r²SCAN can choose the wrong magnetic order, or give one to a crystal that really has none."], "caution": "Some of these results are doubtful; see the notes after them.", "structure": {"cell": {"a": 7.89, "b": 12.717, "c": 4.899, "beta": 125.93}, "sites": [["Ag", "2a", 0, 0, 0], ["Ag", "2b", 0, 0.5, 0], ["Ag", "4f", 0.25, 0.25, 0.5], ["F", "4g", 0, 0.1532, 0], ["F", "4h", 0, 0.2863, 0.5], ["F", "4i", 0.2985, 0, 0.2865], ["F", "8j", 0.2166, 0.39, 0.2305]], "relaxed_in": "r²SCAN", "before_relaxation": {"source": "a calculated one from the Alexandria database", "space_group": "P-1", "cell": {"a": 5.461, "b": 6.437, "c": 7.551, "alpha": 114.87, "beta": 104.06, "gamma": 93.99}, "sites": [["Ag", "1a", 0, 0, 0], ["Ag", "1e", 0.5, 0.5, 0], ["Ag", "1f", 0.5, 0, 0.5], ["Ag", "1g", 0, 0.5, 0.5], ["F", "2i", 0.0347, 0.1486, 0.3035], ["F", "2i", 0.2159, 0.2905, 0.0443], ["F", "2i", 0.2239, 0.4728, 0.7449], ["F", "2i", 0.3485, 0.7045, 0.4867], ["F", "2i", 0.4068, 0.8464, 0.1929]]}}, "values": {"formation_energy_eV_per_atom": -1.248, "energy_above_hull_meV_per_atom": 0, "cohesive_energy_eV_per_atom": 2.7, "band_gap_eV": 0.34, "gap_is_direct": false, "least_direct_gap_eV": 0.39, "density_g_per_cm3": 5.19, "volume_Å3_per_atom": 14.21, "magnetic_order": "antiferromagnetic", "kind_of_order_is_decided_in_this_method": true, "net_moment_μB_per_formula_unit": 0.0, "dimensions_of_bonding": 3, "is_polar": false, "nearest_neighbours_Å": {"Ag–F": 1.91}, "neighbours": {"Ag1": "4 F (2 at 1.91 and 2 at 1.95 Å) [AgF₄ square]", "Ag2": "6 F (4 at 1.97 and 2 at 2.67 Å) [AgF₄ square; 2 more F at 2.87 Å]", "Ag3": "6 F (2 at 2.03, 2 at 2.14 and 2 at 2.39 Å) [AgF₆ octahedron, uneven bonds, angles 84 to 96°]", "F1": "3 Ag (1 at 1.95 and 2 at 2.39 Å)", "F2 and F4": "2 Ag at 1.97 to 2.14 Å (134 to 154° apart)", "F3": "2 Ag at 1.91 and 2.67 Å (118° apart)"}, "shortest_distances_of_other_pairs_Å": {"Ag–Ag": 3.79}, "lowest_mixture_of_other_formulas": [{"formula": "Ag3F8", "space_group": "P2_1/c", "share_of_atoms": 0.786, "formation_energy_eV_per_atom": -1.223, "structure_is_from": "the Materials Project"}, {"formula": "AgF2", "space_group": "Pbca", "share_of_atoms": 0.214, "formation_energy_eV_per_atom": -1.328, "structure_is_from": "the Materials Project"}], "energy_above_that_mixture_meV_per_atom": -2}, "measured": ["Measured on Ag2F5 (P-1): volume 13.96 Å³/atom (diffraction)."], "notes_on_the_results": {"notes": ["DFT reaches this structure both by itself and after a learned potential has taken the relaxation's first steps. No distortion of lower symmetry was looked for, except any that an order of spins or orbitals brings, so the crystal may be unstable against one.", "The crystal's relaxation began in space group P-1 with 14 atoms in the primitive cell, and ended within 0.03 Å of the higher symmetry of space group C2/m.", "Through its 4 F, Ag1 shares corners with 6 Ag (Ag–F–Ag 118 to 121°). Through its 6 F, Ag2 shares corners with 6 Ag (Ag–F–Ag 118 to 134°). Through its 6 F, Ag3 shares corners with 8 Ag (Ag–F–Ag 118 to 154°).", "Another structure of this formula, a measured one (COD 1509801) in space group P-1, lies 3 meV per atom below the crystal, which counts as a tie, and its volume is about 2% smaller.", "Without a U, the gap in r²SCAN of a compound with moments on an open d shell can be several times too narrow."]}, "run_times": {"relaxation_and_ground_state": ["The learned potential PET-MAD, first guess at the structure, which DFT may not use (14 atoms): 19 s on 4 vCPUs (AMD EPYC).", "r²SCAN single point, 2 runs (14 atoms): 18 s (96 k-points, light settings) and 24 s (45 k-points, spin-polarised) on 4 vCPUs (AMD EPYC).", "r²SCAN single point, 14 runs (spin-polarised): from 8 s (14 atoms, 96 k-points, light settings) to 25 s (28 atoms, 60 k-points, light settings) on 16 vCPUs (AMD EPYC), summing to 3.7 min.", "r²SCAN relaxation, 8 runs: from 12 s (14 atoms, 96 k-points, 6 steps) to 66 s (14 atoms, 200 k-points, 18 steps) on 16 vCPUs (AMD EPYC), summing to 4.9 min.", "r²SCAN single point (14 atoms, 45 k-points, spin-polarised): 59 s on 4 vCPUs (AMD EPYC).", "r²SCAN single point, 6 runs (spin-polarised, light settings): from 42 s to 2.2 min (both of those: 28 atoms, 60 k-points) on 16 vCPUs (AMD EPYC), summing to 6.9 min.", "r²SCAN single point with band energies, 3 runs (28 atoms, 105 k-points, spin-polarised): from 44 s (bands at 68 k-points) to 88 s (bands at 237 k-points) on 16 vCPUs (AMD EPYC), summing to 3.0 min.", "Together these used 5.1 vCPU-hours."]}}